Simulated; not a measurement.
{"fragment": "MoOF4", "formula": "MoOF4", "face": "Mo(110)", "about": "Part of a network of reactions for the thermal atomic layer deposition of Mo on itself. The slab was cut from the crystal at rev-vdW-DF2's lattice (a = 3.149 Å), and is 6.7 Å thick, with its lowest 50% of atoms held. In rev-vdW-DF2's tests of this slab with Cl, CO and an adatom, a finer k-mesh than the energies' moved an energy of adsorption by up to 0.03 eV (1.5%), a wider cell (where the site was the same) by 0.02 eV (0.8%), and more held layers by 0.02 eV (0.9%), where the percentages are of those energies' mean size. ", "method": "Plane-wave PAW DFT. rev-vdW-DF2 made the structures and vibrations, from starts that learned potentials proposed, and r²SCAN+rVV10, optB88-vdW and RPBE are single points on those structures. optB88-vdW is close kin to rev-vdW-DF2, so their agreement shows little, and RPBE has no dispersion, so it binds large fragments too weakly. A star marks what is adsorbed. Each fragment is alone in its cell on a clean face, where a film that grows is crowded and rough. Energies are electronic, with no zero-point energy unless they say so. The slab is Mo64, with its lowest 32 atoms held, in a cell of 1.12 nm² by 22.5 Å, with a dipole correction. Its k-mesh is 2×2 shifted for structures and 3×3 for energies, which are extrapolated from a Gaussian smearing of 0.2 eV. Each energy had a search for lower electronic states. rev-vdW-DF2's also tested for a magnet, and the other methods have spin only where it found one. Free molecules and solids were relaxed in rev-vdW-DF2 too, in cells and meshes of their own, and each method has one cutoff for them and the slab. Atoms count as bonded within 1.22 times the sum of their covalent radii plus 0.1 Å, and hollows of different stacking aren't told apart. Wavenumbers are with the slab held still, so by the reduced mass the stretch of a bond to one of its atoms is too low, by up to about half where that atom is much the lighter.", "search": "The learned potential PET-MAD relaxed 112 starts, which were made by bringing the free molecule down onto the face, and as that could put its centre on the slab, 72 more that were docked. It then tried 96 changes to the lowest. Another learned potential relaxed 144 more starts. DFT relaxed 5 of the proposed structures.", "known_errors": ["Against 9 binding energies of H, O and small molecules on Ru, Rh and Ir, derived from measurements, the mean absolute error was 0.33 eV (29% of the mean size) in rev-vdW-DF2, 0.49 (43%) in r²SCAN+rVV10, 0.33 (29%) in optB88-vdW and 0.29 (25%) in RPBE. In rev-vdW-DF2, all of them were too strong. RPBE's error is mostly that of NH₃ and two alkanes, which it binds too weakly or not at all. In rev-vdW-DF2, 7 differences between them of over 0.2 eV (0.61 on average) were 25% off, and 100% had the right sign. So rev-vdW-DF2 missed our pass mark (0.2 eV and 25%, with differences under 50% off and 85% right in sign). Trends between faces are barely tested. No measured case had a halogen, a precursor or a large ligand, or was on Mo or a compound.", "In all 26 whole reactions that were checked against tabulated enthalpies (of metal halides, carbonyls and RuO₄), all four methods put the way from the gaseous precursor to the film too far uphill, by a mean 1.6 to 1.9 eV a molecule (47% to 57% of the mean size). Their spread doesn't show this error, and how it's shared among the steps is unknown.", "A random 75 early fragments were searched again, about three times as hard and from another seed. In rev-vdW-DF2 that found a state over 0.1 eV lower (3% of a mean formation energy) in 6 of them, by at most 0.8 eV. The larger ones among them had had about 50 to 65 starts on PET-MAD, where later ones have 112."], "first_starts_that_became_something_else_on_PET-MAD": {"MoOF3* + F*": 29, "MoF4* + O*": 16, "MoOF2* + 2 F*": 8, "MoF2* + 2 F* + O*": 1, "others": 1}, "adsorption_energy_eV": {"reaction": "MoOF4(g) → MoOF4*", "rev-vdW-DF2": -3.61, "r²SCAN+rVV10": -4.19, "optB88-vdW": -3.7, "RPBE": -2.01, "range": "2.18 eV, 65% of their mean size (0.58 eV without RPBE)", "signs": "agree"}, "formation_energy_eV": {"reaction": "Mo(solid) + 4 HF(g) + H2O(g) → MoOF4* + 3 H2(g)", "rev-vdW-DF2": -4.86, "r²SCAN+rVV10": -5.44, "optB88-vdW": -5.35, "RPBE": -3.27, "range": "2.17 eV, 46% of their mean size (0.58 eV without RPBE)", "signs": "agree"}, "desorption": {"about": "Whole, by detailed balance with an ideal gas, assuming that every collision sticks with no barrier, on 15 sites a nm². It may react sooner. The adsorbate's atoms vibrate harmonically on a rigid slab, with imaginary modes and those under 50 cm⁻¹ raised to that, which understates the entropy of what is loosely bound.", "°C": [200, 300, 400], "rev-vdW-DF2_zero_point_change_on_adsorbing_eV": -0.01, "free_energy_of_adsorption_at_10_Pa_eV": {"rev-vdW-DF2": [-2.24, -1.96, -1.69], "r²SCAN+rVV10": [-2.82, -2.55, -2.27], "optB88-vdW": [-2.33, -2.06, -1.78], "RPBE": [-0.64, -0.36, -0.09]}, "log10_rate_constant_per_s": {"rev-vdW-DF2": [-20.1, -13.5, -8.9], "r²SCAN+rVV10": [-26.3, -18.7, -13.3], "optB88-vdW": [-21.1, -14.4, -9.7], "RPBE": [-3.1, 0.5, 3.0], "range": [23.2, 19.2, 16.3], "range_without_RPBE": [6.2, 5.2, 4.4]}}, "in_rev-vdW-DF2": {"bonded": "Mo to 4 Mo; F to 1 Mo (×3); O to 3 Mo", "bonds_to_the_slab_Å": {"Mo1–Mo(s)": [2.6, 2.82, 2.83, 3.09], "F3–Mo(s)": [2.11], "F4–Mo(s)": [2.14], "F5–Mo(s)": [2.23], "O6–Mo(s)": [2.05, 2.07, 2.21]}, "own_bonds_Å": {"Mo1–F2": 1.89, "Mo1–F3": 2.1, "Mo1–F4": 2.01, "Mo1–F5": 2.03, "Mo1–O6": 2.13}, "bader_charge_e": -2.01, "bader_charges_e": {"Mo1": 1.67, "F2": -0.6, "F3": -0.68, "F4": -0.66, "F5": -0.66, "O6": -1.08}, "work_function_eV": {"clean": 4.84, "with_it": 5.27}, "d_band_centre_of_the_bonded_atoms_when_clean_eV": -0.21, "largest_move_of_a_slab_atom_Å": 0.2, "wavenumbers_cm-1": "62 88 109 142 191 196 215 227 259 302 324 344 403 414 452 465 513 607", "poses_and_their_eV_above_it_on_the_structures_mesh": [["Mo to 4 Mo; F to 1 Mo (×3); O to 3 Mo", 0.0], ["Mo to 4 Mo; F to 1 Mo (×3); O to 3 Mo", 0.08], ["Mo to 4 Mo; F to 1 Mo (×4); O to 3 Mo", 0.09], ["Mo to 3 Mo; F to 1 Mo (×2); F to 2 Mo; O to 3 Mo", 0.15]], "structure_Å": "Mo1 0.00 0.00 2.13; F2 -1.22 -0.90 3.26; F3 -1.54 1.42 2.27; F4 1.05 1.72 2.20; F5 1.91 -0.63 2.39; O6 0.18 -1.96 1.32; Mo(s) -1.82 1.57 0.18; Mo(s) -1.04 -0.98 -0.04; Mo(s) 0.93 1.68 0.06; Mo(s) 1.81 -0.99 0.20; Mo(s) 0.03 -3.58 0.07"}, "run_times": ["a search for a fragment's poses with the learned potential PET-MAD (70 atoms): 1,180 s on 16 vCPUs (AMD EPYC).", "relaxations with a learned potential, and not DFT (70 atoms): 26 s on one shared H100.", "rev-vdW-DF2 relaxation of a slab, 6 runs (64 to 70 atoms): 29 to 162 s each on 16 vCPUs (AMD EPYC).", "rev-vdW-DF2 single point on a slab, with a search for lower electronic states, 3 runs (64 to 70 atoms): 19 to 343 s each on 16 vCPUs (AMD EPYC).", "r²SCAN+rVV10 single point on a slab, with a search for lower electronic states, 2 runs (64 to 70 atoms): 123 to 228 s each on 16 vCPUs (AMD EPYC, Intel Xeon).", "optB88-vdW single point on a slab, with a search for lower electronic states, 2 runs (64 to 70 atoms): 37 to 69 s each on 16 vCPUs (AMD EPYC).", "RPBE single point on a slab, with a search for lower electronic states, 2 runs (64 to 70 atoms): 32 to 42 s each on 16 vCPUs (AMD EPYC).", "rev-vdW-DF2 force constants of an adsorbate by finite differences in the DFT code (70 atoms): 476 s on 16 vCPUs (AMD EPYC)."]}